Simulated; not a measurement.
{"formula": "ScTi2Ga2", "space_group": "P4/mbm", "property": "plasma frequency and Fermi velocity", "method": {"name": "r²SCAN", "program": "The DFT code and BoltzTraP2 26.3.1", "known_error": "In our tests on 28 metals, its plasma frequencies missed the measured ones by 13% in the median and were mostly too high, most of all in the magnets Fe and FeSn, at 1.7 and 2.6 times the measured."}, "notes": ["BoltzTraP2 interpolated the bands from 392 irreducible k-points. The sums over the Fermi surface are at 300 K, without spin–orbit coupling. The plasma frequency is Drude's, unscreened. All electrons are taken to have one mean free path λ, which isn't calculated. Correlations that make electrons heavier are left out.", "These are the figures of the magnetic order that is given, and can change much with that order.", "The remaining notes are on the crystal's structure and ground state.", "r²SCAN can give a metal moments that are too large, or that the real one lacks, and can choose the wrong order."], "values": {"plasma_frequency_eV": 1.74, "rms_fermi_velocity_1e5_m_per_s": 1.46, "resistivity_times_mean_free_path_1e-16_ohm_m2": 26.7, "lowest_plasma_frequency_eV": 1.44, "highest_plasma_frequency_eV": 2.23, "resistivity_times_mean_free_path_along_best_axis_1e-16_ohm_m2": 20.2, "resistivity_times_mean_free_path_along_worst_axis_1e-16_ohm_m2": 31.8}, "structure": {"cell": {"a": 7.236, "c": 3.391}, "sites": [["Sc", "2a", 0, 0, 0], ["Ti", "4h", 0.1738, 0.6738, 0.5], ["Ga", "4g", 0.3744, 0.8744, 0]], "relaxed_in": "r²SCAN", "starting_structure": "a calculated one from the Alexandria database"}, "ground_state": {"method": "r²SCAN", "program": "dft", "energy_above_hull_meV_per_atom": 94, "magnetic_order": "antiferromagnetic"}, "notes_on_the_results": {"notes": ["The plasma frequency is 1.44 eV in the ab plane and 2.23 along c, with a root mean square of 1.74. On their own k-mesh, these sums have 0.97 states per eV and atom at the Fermi level.", "The resistivity times λ is 31.8 × 10⁻¹⁶ Ω m² in the ab plane and 20.2 along c, with a harmonic mean of 26.7."]}, "run_times": {"this_property": ["r²SCAN single point with band energies, 7 runs (20 atoms, 250 k-points, spin-polarised): from 74 s (bands at 30 k-points) to 3.0 min (bands at 320 k-points) on 16 vCPUs (Intel Xeon), summing to 16 min.", "BoltzTraP2, band interpolation and Boltzmann transport, 4 runs (20 atoms): from 4 s (28 bands, 30 irreducible k-points) to 6 s (28 bands, 392 irreducible k-points) on 4 vCPUs (AMD EPYC), summing to 19 s.", "Together these used 4.3 vCPU-hours."]}}